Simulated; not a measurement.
{"formula": "PbO", "space_group": "Pbcm", "property": "band gap under pressure", "method": {"name": "r²SCAN+rVV10, from cells of slightly less and more volume with the shape and atoms relaxed, at 0 K", "program": "dft", "known_error": "In our tests of r²SCAN on nine mostly stiff crystals without moments, the gap's dE/d ln V was on average 1.0 eV from the measured one and its dE/dP 7 meV per GPa, though a soft crystal's error per GPa can be many times that."}, "notes": ["Its molecules, chains or layers are only weakly bound to one another, so the modulus, and any slope per GPa, is rough.", "The slopes leave out spin–orbit coupling, which can change them.", "The remaining notes are on the crystal's structure and ground state.", "The crystal's relaxation began in space group Pca2_1 with 8 atoms in the primitive cell, and ended within 0.03 Å of the higher symmetry of space group Pbcm.", "The gap in r²SCAN+rVV10 is typically 20 to 30% too narrow, by our tests.", "With spin–orbit coupling a gap in r²SCAN+rVV10 is usually too narrow, so it needn't be nearer the real one than the gap without."], "structure": {"cell": {"a": 5.93, "b": 5.508, "c": 4.707}, "sites": [["Pb", "4d", 0.2298, 0.0109, 0.25], ["O", "4d", 0.133, 0.407, 0.25]], "relaxed_in": "r²SCAN+rVV10", "starting_structure": "a calculated one from the Materials Project"}, "values": {"gap_slope_with_pressure_meV_per_GPa": -52.0, "gap_slope_with_log_volume_eV": 1.3, "least_direct_gap_slope_with_log_volume_eV": 2.68, "hydrostatic_bulk_modulus_GPa": 24.9}, "measured": ["Measured: bulk modulus 23 GPa (massicot, isothermal).", "Measured: bulk modulus 23 GPa (massicot (β-PbO), 298 K, isothermal).", "Measured: bulk modulus 23 GPa (massicot, compression)."], "ground_state": {"method": "r²SCAN+rVV10", "program": "dft", "energy_above_hull_meV_per_atom": 0, "band_gap_eV": 2.43, "band_gap_with_spin_orbit_eV": 2.31, "magnetic_order": "none"}, "notes_on_the_results": {"notes": ["With 2% less and more volume (steps of 0.02 in ln V), and the shape and atoms relaxed, the pressure changes by +0.55 and −0.45 GPa, which is a bulk modulus of 24.9 GPa. Each 1% of volume changes a by 0.58%, b by 0.38% and c by 0.04%.", "The r²SCAN+rVV10 gap changes by −29 meV when squeezed and by +23 meV when stretched, so dE/d ln V is 1.30 eV and dE/dP is −52.0 meV per GPa.", "The least direct gap changes by −54 meV when squeezed and by +53 meV when stretched, so its dE/d ln V is 2.68 eV and its dE/dP is −107.5 meV per GPa."]}, "run_times": {"this_property": ["r²SCAN+rVV10 relaxation in a fixed cell, 6 runs (8 atoms, 240 k-points): from 12 s (1 step) to 41 s (5 steps) on 16 vCPUs, summing to 2.6 min.", "r²SCAN+rVV10 single point with band energies, 3 runs (8 atoms, 72 k-points, bands at 60 k-points): 7 to 18 s each on 4 vCPUs, summing to 43 s.", "Together these used 44 vCPU-minutes."]}}